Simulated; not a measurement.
{"material": "amorphous Ni₅₄Si₃₄B₁₂", "nominal_atomic_percent": {"B": 12.0, "Ni": 54.0, "Si": 34.0}, "how_its_cells_were_made": "The learned potential PET-MAD-S 1.6 cooled 6 melts of about 100 atoms (starting temperature 2100 to 2500 K) at 59 to 69 K/ps, with its pressure corrected to DFT's, to 45% of their starting temperature, and then to 300 K in a few ps. VASP, in r²SCAN at one k-point, without spin, then relaxed each glass's atoms and volume at 0 K. So fast a quench leaves more disorder than a real glass has, and the composition may really crystallise or unmix.", "cell": "Number 5 of 6. One cell's values scatter about the glass's.", "atoms_in_the_cell": {"B": 12, "Ni": 54, "Si": 34}, "structure": {"method": "A learned potential's quench, relaxed in r²SCAN by VASP.", "cubic_cell_side_angstrom": 10.236, "positions_angstrom": {"B": [[3.87, 6.44, 0.96], [5.38, 2.11, 4.4], [2.22, 10.24, 7.98], [2.97, 7.6, 0.1], [1.39, 1.36, 8.62], [7.84, 7.28, 4.99], [4.87, 0.95, 9.59], [3.86, 4.84, 1.49], [2.71, 3.56, 1.29], [6.25, 7.3, 5.93], [6.21, 8.88, 6.6], [9.23, 8.19, 5.1]], "Ni": [[5.23, 0.83, 2.82], [0.85, 4.4, 3.66], [5.01, 2.01, 7.84], [0.25, 8.08, 3.36], [0.48, 3.27, 1.44], [2.13, 5.56, 6.48], [2.82, 8.28, 8.29], [3.04, 9.74, 6.2], [3.35, 9.71, 10.21], [7.03, 0.67, 9.76], [8.38, 2.43, 0.85], [4.53, 3.36, 5.67], [8.05, 7.83, 6.89], [2.62, 8.31, 3.95], [3.8, 1.71, 0.95], [8.68, 3.64, 4.58], [6.6, 6.51, 3.73], [4.38, 3.29, 2.86], [0.64, 2.95, 7.61], [2.08, 5.43, 0.47], [7.42, 5.47, 5.88], [4.96, 7.76, 9.81], [6.73, 3.38, 9.36], [0.82, 9.74, 9.38], [0.85, 0.68, 6.5], [0.86, 8.54, 5.7], [5.09, 5.27, 9.93], [7.8, 0.02, 6.46], [6.41, 4.53, 1.73], [9.18, 6.01, 4.04], [2.03, 3.33, 5.6], [4.79, 5.89, 5.87], [6.86, 2.47, 5.7], [0.24, 0.18, 2.1], [7.25, 8.53, 0.64], [6.02, 8.73, 2.91], [6.34, 6.27, 7.96], [6.98, 2.52, 3.1], [5.37, 0.4, 5.9], [8.25, 6.37, 1.66], [2.64, 6.18, 2.73], [1.95, 3.06, 9.71], [9.81, 5.7, 9.99], [9.35, 10.13, 4.42], [7.75, 0.25, 2.14], [9.91, 8.16, 1.06], [0.42, 6.93, 7.53], [8.46, 3.68, 7.28], [0.49, 2.02, 4.38], [3.38, 4.02, 7.85], [9.34, 1.08, 8.39], [2.8, 0.17, 2.49], [9.05, 8.03, 9.11], [3.39, 1.49, 4.59]], "Si": [[6.01, 4.1, 7.24], [1.88, 8.52, 1.69], [4.6, 9.79, 7.98], [8.27, 8.31, 3.03], [2.18, 2.49, 2.97], [1.17, 6.49, 4.66], [6.82, 8.74, 8.65], [1.08, 7.39, 9.64], [8.72, 4.27, 2.39], [10.22, 4.59, 5.93], [6.09, 2.19, 1.07], [1.29, 4.96, 8.56], [9.16, 1.89, 2.91], [4.02, 6.28, 8.07], [9.5, 3.45, 9.42], [1.6, 1.14, 0.6], [5.41, 9.83, 0.91], [5.91, 6.82, 1.51], [4.34, 9.6, 4.21], [1.45, 10.22, 4.3], [7.26, 1.75, 7.81], [9.04, 10.15, 0.21], [6.19, 4.3, 4.22], [8.7, 5.87, 7.91], [0.34, 5.99, 2.0], [9.17, 1.86, 6.05], [4.47, 7.06, 3.79], [7.43, 5.51, 9.98], [2.88, 1.8, 7.03], [3.27, 4.77, 4.37], [3.1, 7.51, 6.09], [9.74, 9.25, 7.34], [4.35, 3.17, 9.65], [7.04, 0.45, 4.31]]}}, "density": {"method": "The volume that VASP's r²SCAN gave after the learned potential's quench.", "known_error": "Against 31 measured amorphous metals it was 3% high on average, and its root-mean-square error in a change was 9%.", "g_per_cm3": 6.59}, "resistivity": {"method": "Calculated by the Kubo–Greenwood formula, in r²SCAN without spin, by our plane-wave PAW DFT code, at 500 eV on a shifted 3×3×3 mesh. The formula's delta function is broadened to a half-width of 0.1 eV at 1/e of its height. The conductivity is averaged over the axes. The structure is VASP's relaxed one, with no thermal motion, so the temperature enters only by the Fermi function. Spin–orbit coupling, localisation beyond the cell, and a real sample's impurities, voids and surfaces are left out.", "known_error": "It narrowly missed our bar on 93 measured amorphous metals with under 40% of Mn, Fe and Co. It was about 10% low on average, and the root-mean-square error of the logarithm was 26% (32% among films), against 53% for one constant. By a split made afterwards, the 71 that are based on transition metals give 21% against 28%, with 83% of clearly different pairs in the right order, where our bar is 85%. All ten that measure over 300 µΩ cm came out at 0.4 to 0.7 of that. Only one of the 93 held nitrogen, and none was a boride or phosphide of an early transition metal.", "cautions": ["Some of these results are doubtful; see the notes after them."], "at_300_k_microohm_cm": 158.0, "at_other_broadenings_microohm_cm": {"0.05 eV": 168.0, "0.2 eV": 161.0, "0.4 eV": 166.0}, "notes_on_the_results": {"cautions": ["In this cell, the program found no broadening at which the conductivity is level at 300 K.", "Among the checked alloys that were calculated at 100 to 200 µΩ cm, one constant did as well as this method (22%), so a small difference from another such alloy may not be real."]}}, "density_of_states": {"method": "Our sums over the same levels, in r²SCAN without spin, by our plane-wave PAW DFT code, each broadened by exp(−x²/s²) with s = 0.15 eV, and counting both spins.", "known_error": "It wasn't checked against measurements. A measured Sommerfeld coefficient is larger than the bare one, by the electrons' coupling to vibrations and spins.", "at_the_fermi_level_per_ev_and_atom": 0.35}, "run_times": ["r²SCAN ground state and Kubo–Greenwood sums in our DFT code (100 atoms): 143 s on 16 vCPUs (AMD EPYC)."]}